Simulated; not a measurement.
{"formula": "MgNiIn2", "space_group": "Cmcm", "property": "electric field gradients and quadrupole couplings", "method": {"name": "r²SCAN", "program": "our DFT code", "known_error": "In our tests on 74 crystals, 83 quadrupole couplings of various elements lay typically 10% from the measured ones, and within 25% four times in five, though small ones can be far off."}, "notes": ["The gradients are for atoms at rest. Vzz is the tensor's principal value of largest size. A coupling is the size of eQVzz/h, for the isotope's tabulated quadrupole moment Q (Stone, IAEA, INDC(NDS)-0833, 2021).", "Spin–orbit coupling is left out, which can move the gradients at and beside In. In our tests it moved some heavy elements' by next to nothing, and Bi's in Bi₂Se₃ by over half.", "The gradient at Ni is less sure than the known error says. In our repeats of gradients over 0.3 × 10²¹ V/m² that passed our other checks, our DFT code's and VASP's sizes differed by over a quarter at 17 of 48 sites of Ni and 12 of 44 of Ir, against 4% of all others."], "caution": "Some of these results are doubtful; see the notes after them.", "structure": {"cell": {"a": 4.092, "b": 9.683, "c": 7.73}, "sites": [["Mg", "4c", 0, 0.0627, 0.25], ["Ni", "4c", 0, 0.7768, 0.25], ["In", "8f", 0, 0.3552, 0.0541]], "relaxed_in": "r²SCAN", "starting_structure": "a calculated one from the Alexandria database"}, "values": {"sites": {"Mg": {"Vzz_1e21_V_per_m2": -1.63, "asymmetry": 0.97, "isotope": "25Mg", "quadrupole_coupling_size_MHz": 7.84, "highest_NQR_line_MHz": 2.09}, "Ni": {"Vzz_1e21_V_per_m2": -0.8, "asymmetry": 0.47, "isotope": "61Ni", "quadrupole_coupling_size_MHz": 3.14, "highest_NQR_line_MHz": 1.63}, "In": {"Vzz_1e21_V_per_m2": 6.46, "asymmetry": 0.5, "Vzz_axis": "along b", "isotope": "115In", "quadrupole_coupling_size_MHz": 121, "highest_NQR_line_MHz": 19.7}}}, "ground_state": {"method": "r²SCAN", "program": "our DFT code", "energy_above_hull_meV_per_atom": 16, "magnetic_order": "none"}, "notes_on_the_results": {"notes": ["By Löwdin's projections, In's p orbital along the axis of Vzz holds 0.81 electrons, and the two across it 0.89 each on average. These counts move charge from anions to cations, so they compare only between sites with like neighbours, and to about 0.03 electron. In our tests an imbalance of under 0.2 electron followed the gradient poorly.", "At Mg and Ni, a coarser mesh of k-points may change the gradient by up to a quarter, or by 0.04 × 10²¹ V/m² where it is small.", "Where the asymmetry is near 1, Vzz's sign and axis say little."]}, "run_times": {"this_property": ["Our DFT code, r²SCAN single point with electric field gradients, 2 runs (8 atoms): 13 s (1,344 k-points) and 22 s (2,880 k-points) on 16 vCPUs (AMD EPYC).", "Our DFT code, r²SCAN single point (8 atoms, 600 k-points): 29 s on 4 vCPUs (AMD EPYC).", "Together these used 11 vCPU-minutes."]}}